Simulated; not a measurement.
{"formula": "Rb2ScPaSe4", "space_group": "P2/m", "property": "band gap", "method": {"name": "HSE06, without phonons or spin–orbit coupling", "program": "dft", "known_error": "In our tests HSE06 left no gap in two magnets that are measured to have one of about 1 eV or more."}, "notes": ["The calculation keeps the crystal's symmetry, so it could miss a gap that needs orbitals or charges to order, or atoms to pair.", "The remaining notes are on the crystal's structure and ground state.", "Few compounds of Pa have been made, so a missing competing phase is likelier than usual.", "A partly filled 5f shell has several states in r²SCAN, and a calculation can end in one that is up to 0.1 eV per atom above the lowest, with another gap and another ranking of the magnetic orders.", "r²SCAN puts the filled 5f levels of protactinium too high and the empty ones too low, which can close a gap.", "r²SCAN+rVV10 can give a metal moments that are too large, or that the real one lacks, and can choose the wrong order."], "caution": "Some of these results are doubtful; see the notes after them.", "structure": {"cell": {"a": 7.13, "b": 4.068, "c": 8.305, "beta": 106.1}, "sites": [["Rb", "1a", 0, 0, 0], ["Rb", "1e", 0.5, 0.5, 0], ["Sc", "1f", 0, 0.5, 0.5], ["Pa", "1g", 0.5, 0, 0.5], ["Se", "2m", 0.2201, 0, 0.6923], ["Se", "2n", 0.2528, 0.5, 0.2981]], "relaxed_in": "r²SCAN+rVV10", "starting_structure": "a calculated one from the Alexandria database"}, "values": {"band_gap_eV": 0.0}, "ground_state": {"method": "r²SCAN+rVV10", "program": "dft", "energy_above_hull_meV_per_atom": 32, "band_gap_eV": 0.0, "band_gap_with_spin_orbit_eV": 0.0, "magnetic_order": "antiferromagnetic"}, "notes_on_the_results": {"notes": ["HSE06's state is the lower of two that were found with the d or f orbitals filled differently, by 23 meV per atom.", "The remaining notes are on the crystal's structure and ground state.", "The ground state's moments on protactinium are the spins alone, without the orbital moments that spin–orbit coupling brings. The real moments on protactinium, and their order, may be quite different, or they may vanish.", "Spin–orbit coupling takes the ground state's density of states at the Fermi level from 0.38 to 0.46 per eV per atom."]}, "run_times": {"this_property": ["HSE06 single point with band energies, 2 runs (16 atoms, 40 k-points, bands at 9 k-points, spin-polarised): 14 to 18 min each on 32 vCPUs (AMD EPYC).", "PBEsol+U single point, 4 runs (16 atoms, 6 k-points, spin-polarised): 8 s to 2.3 min each on 4 vCPUs, summing to 3.5 min.", "PBEsol+U search for the lowest filling of the orbitals (16 atoms, 6 k-points, spin-polarised, light settings): 32 s on 4 vCPUs (Intel Xeon).", "Together these used 17 vCPU-hours."]}}